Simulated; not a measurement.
{"formula": "K3AlF6", "space_group": "Fm-3m", "property": "effective masses", "method": {"name": "r²SCAN without spin–orbit coupling or phonons, as the bare bands' conductivity masses, averaged over each edge's carriers at 300 K", "program": "The DFT code and BoltzTraP2 26.3.1", "known_error": "We have no test on bands as narrow as its holes', whose masses depend strongly on the functional, and whose real carriers often hop as small polarons, while in our tests the electrons' masses of 12 semiconductors were 8% off HSE06's."}, "notes": ["The distance to the next band is the least at one k-point, among the states within 0.1 eV of the edge.", "The remaining notes are on the crystal's structure and ground state.", "A real form can lie above another if it is made at high pressure or temperature. DFT can also misrank two forms, as r²SCAN puts rutile above anatase, and hcp Co above bcc.", "The gap of a halide in r²SCAN is typically 25 to 35% too narrow, by our tests."], "caution": "The crystal's structure or ground state is in some doubt; see the notes after the results.", "values": {"electron_mass_mₑ": 0.56, "electron_density_of_states_mass_mₑ": 0.56, "effective_density_of_conduction_states_at_300_K_per_cm3": 1e+19, "conduction_bottom_at": "Γ", "distance_to_the_next_conduction_band_eV": 2.66, "hole_mass_mₑ": 9.3, "hole_density_of_states_mass_mₑ": 25, "effective_density_of_valence_states_at_300_K_per_cm3": 3.1e+21, "valence_top_at": "Γ", "distance_to_the_next_valence_band_eV": 0.0}, "structure": {"cell": {"a": 8.546}, "sites": [["K", "4a", 0, 0, 0], ["K", "8c", 0.25, 0.25, 0.25], ["Al", "4b", 0.5, 0.5, 0.5], ["F", "24e", 0.2885, 0, 0]], "relaxed_in": "r²SCAN", "starting_structure": "a calculated one from the Materials Project"}, "ground_state": {"method": "r²SCAN", "program": "dft", "energy_above_hull_meV_per_atom": 18, "magnetic_order": "none"}, "notes_on_the_results": {"notes": ["Three bands meet at the valence top, to within 5 meV.", "The remaining notes are on the crystal's structure and ground state.", "The crystal lies 18 meV per atom above another structure of this formula, one from the Materials Project in space group I4/m."]}, "run_times": {"this_property": ["r²SCAN single point with band energies, 3 runs (10 atoms, 4×4×4 k-mesh): from 6 s (bands at 20 k-points) to 14 s (bands at 107 k-points) on 4 vCPUs (AMD EPYC), summing to 29 s.", "r²SCAN single point with band energies, 2 runs (10 atoms, 4×4×4 k-mesh, bands at 320 k-points): 9 to 15 s each on 16 vCPUs (AMD EPYC).", "BoltzTraP2, band interpolation and Boltzmann transport (10 atoms, 4 bands, 149 irreducible k-points): 7 s on 4 vCPUs (AMD EPYC).", "Together these used 8.8 vCPU-minutes."]}}